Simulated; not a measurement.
{"formula": "HgGa4P4Se", "space_group": "R3m", "property": "lattice thermal conductivity", "of": {"temperature_K": 300}, "method": {"name": "the phonons' Boltzmann equation with three-phonon, four-phonon and isotope scattering, and wave-like tunnelling between branches, on forces from r²SCAN", "program": "The DFT code, phono3py 4.13 and FourPhonon 1.3, with our own scripts for the force constants", "known_error": "In our test of r²SCAN near 300 K on 44 crystals that are bonded in three dimensions, it lay typically 13% above single crystals' measured values and 50% above polycrystals', and one in ten was off by a factor of 2."}, "notes": ["The crystal is taken as perfectly ordered, and any mixing of its elements on one kind of site, as in a solid solution, would usually lower the conductivity, and greatly if their masses differ widely.", "The conductivity is a mean over directions, for the perfect lattice as it is at 0 K, whether or not that survives to this temperature.", "The force constants were fitted to the forces in 142 randomly displaced supercells, with Born charges found by perturbation theory with r²SCAN.", "The strongest bonds set the cubic forces' share, which says little of a loosely held atom.", "The carriers' medians are weighted by the heat that each mode carries, and that of the free path needn't be the product of the other two. These medians follow whichever modes still carry the heat, so more scattering can raise them.", "The carriers' speed along a direction is only its part that way, and the figures that name no direction are of the mean.", "Branches are counted from the lowest at each wavevector.", "The phonons' mesh has 867 wavevectors, and a listed mode's share of the heat is that of all its equivalent wavevectors together. The modes nearest Γ also stand for the longer waves that the mesh misses, so their shares, and those of the lowest frequencies, depend on the mesh. The four-phonon rates are sampled at random, so the lifetime and share of a mode that is scattered mostly that way can be far off.", "Tunnelling between branches is in the conductivity, and is left out of the shares of the heat and of the medians.", "The grains' walls are taken to scatter every phonon. The values by axis within one grain have the bulk crystal's tunnelling.", "An element's sites are numbered in the order in which the structure lists them.", "Wavevectors q are in the reciprocal axes of the conventional cell.", "The values leave out spin–orbit coupling.", "The remaining notes are on the crystal's structure and ground state.", "With spin–orbit coupling a gap in r²SCAN is usually too narrow, so it needn't be nearer the real one than the gap without."], "caution": "Some of these results are doubtful; see the notes after them.", "values": {"conductivity_W_per_m_K": 4.5, "conductivity_by_axis_W_per_m_K": {"a": 6.0, "b": 6.0, "c": 1.3}, "isotopically_pure_conductivity_W_per_m_K": 4.6, "conductivity_in_100_nm_grains_W_per_m_K": 3.5, "conductivity_by_axis_within_one_100_nm_grain_W_per_m_K": {"a": 4.8, "b": 4.8, "c": 0.96}, "frequency_below_which_heat_is_carried_in_100_nm_grains_cm-1": {"50%": 94, "90%": 165}, "percent_of_heat_by_the_lowest_three_branches_in_100_nm_grains": 8, "lattice_thermal_diffusivity_mm2_per_s": 2.6, "isochoric_heat_capacity_MJ_per_m3_K": 1.71, "heat_carriers": {"median_free_path_nm": 24, "median_speed_km_per_s": 2.3, "median_lifetime_ps": 11, "percent_of_heat_capacity_that_carries_half_the_heat": 3.5}, "heat_carriers_along_the_best_direction": {"median_speed_km_per_s": 1.8, "median_lifetime_ps": 11, "percent_of_heat_capacity_that_carries_half_the_heat": 2.3}, "heat_carriers_along_the_worst_direction": {"median_speed_km_per_s": 1.7, "median_lifetime_ps": 10, "percent_of_heat_capacity_that_carries_half_the_heat": 0.27}, "frequency_below_which_heat_is_carried_cm-1": {"50%": 90, "90%": 137}, "percent_of_heat_by_frequency_cm-1": {"0 to 20": 4, "20 to 40": 3, "40 to 60": 13, "60 to 80": 14, "80 to 100": 31, "100 to 120": 21, "120 to 140": 4, "140 to 160": 1, "160 to 180": 2, "180 to 200": 3, "over 200": 3}, "percent_of_heat_by_branch": {"1": 2, "2": 4, "3": 4, "4": 14, "5": 17, "6": 10, "7 to 30": 50}, "modes_that_carry_the_most_heat": [{"branch": 2, "at": "q = (1/17, 0, 0)", "equivalent_wavevectors": 6, "frequency_cm-1": 15, "speed_km_per_s": 2.7, "lifetime_ps": 82, "percent_of_heat": 2.9}, {"branch": 5, "at": "q = (1/17, 0, 1)", "equivalent_wavevectors": 6, "frequency_cm-1": 47, "speed_km_per_s": 4.8, "lifetime_ps": 18, "percent_of_heat": 2.1}, {"branch": 5, "at": "q = (0, 1/17, 1)", "equivalent_wavevectors": 6, "frequency_cm-1": 48, "speed_km_per_s": 4.3, "lifetime_ps": 20, "percent_of_heat": 1.9}, {"branch": 8, "at": "q = (2/17, 1/17, 0)", "equivalent_wavevectors": 12, "frequency_cm-1": 89, "speed_km_per_s": 4.2, "lifetime_ps": 15, "percent_of_heat": 1.8}, {"branch": 8, "at": "q = (0, 2/17, 1)", "equivalent_wavevectors": 6, "frequency_cm-1": 81, "speed_km_per_s": 5.2, "lifetime_ps": 17, "percent_of_heat": 1.7}, {"branch": 7, "at": "q = (1/17, 1/17, 1)", "equivalent_wavevectors": 12, "frequency_cm-1": 70, "speed_km_per_s": 4.7, "lifetime_ps": 8.6, "percent_of_heat": 1.5}, {"branch": 8, "at": "q = (2/17, 1/17, 1)", "equivalent_wavevectors": 12, "frequency_cm-1": 92, "speed_km_per_s": 4.4, "lifetime_ps": 10, "percent_of_heat": 1.4}, {"branch": 6, "at": "q = (2/17, 0, 0)", "equivalent_wavevectors": 6, "frequency_cm-1": 72, "speed_km_per_s": 5.3, "lifetime_ps": 12, "percent_of_heat": 1.2}], "heat_capacity_weighted_anharmonic_linewidth_percent_of_frequency": 2.8, "cubic_forces_at_classical_thermal_displacements_percent_of_harmonic": 16, "four_phonon_percent_of_heat_carrying_phonons_scattering": 18, "tunnelling_percent_of_conductivity": 3}, "structure": {"cell": {"a": 3.904, "c": 49.27}, "sites": [["Hg", "3a", 0, 0, 0], ["Ga", "3a", 0, 0, 0.1919], ["Ga", "3a", 0, 0, 0.398], ["Ga", "3a", 0, 0, 0.5885], ["Ga", "3a", 0, 0, 0.795], ["P", "3a", 0, 0, 0.0494], ["P", "3a", 0, 0, 0.2399], ["P", "3a", 0, 0, 0.4461], ["P", "3a", 0, 0, 0.843], ["Se", "3a", 0, 0, 0.6374]], "relaxed_in": "r²SCAN", "starting_structure": "a calculated one, made by putting other elements into a structure from the Materials Project or the Crystallography Open Database and relaxing it with the learned potential PET-OMat"}, "ground_state": {"method": "r²SCAN", "program": "dft", "energy_above_hull_meV_per_atom": 29, "magnetic_order": "none"}, "notes_on_the_results": {"notes": ["The conductivity would be 27% higher without four-phonon scattering, and 1% lower in the relaxation-time approximation.", "Our own correction for the longest sound waves, which phono3py's mesh samples poorly, gives 4% of the conductivity.", "Tunnelling isn't calculated again for the mean values without four-phonon scattering, with one isotope of each element and in grains, but is held at 0.12 W/(m K).", "By the fitted force constants, the lowest optical mode at Γ is 24 cm⁻¹, moving the atoms mostly perpendicular to c, with 54% of its kinetic energy on Hg, 28% on Ga (10% on Ga3) and 12% on P; and the lowest mode of the waves that double the cell, at q = (1/2, 0, 1/2), is 9 cm⁻¹, moving the atoms mostly perpendicular to c, with 86% of its kinetic energy on Hg and 14% on Se. Under 40 cm⁻¹ the fit can be off by tens of cm⁻¹, and can hide a weak instability.", "In its harmonic spectrum, by frozen waves, a mode at Γ or on the zone's boundary is too soft, beside the calculation's noise, to be sure of its frequency or that it's real.", "The remaining notes are on the crystal's structure and ground state.", "Without spin–orbit coupling, a narrow gap in r²SCAN of a compound of Sb, Te, Hg or Tl can be too wide as well as too narrow."]}, "run_times": {"this_property": ["Drawing of randomly displaced supercells: 1 s on 4 vCPUs (Intel Xeon).", "r²SCAN single point, 110 runs: from 8 s (50 atoms, 5 k-points) to 34 s (50 atoms, 24 k-points) on 16 vCPUs, summing to 23 min.", "r²SCAN single point, 36 runs (30 atoms): from 21 s (9 k-points) to 29 s (10 k-points) on 4 vCPUs (AMD EPYC), summing to 15 min.", "r²SCAN DFPT permittivity and Born charges with their ground state (10 atoms, 128 k-points, 1,024-point k-mesh for the density and further k-points of its own for the field's response): 1.9 min on 16 vCPUs (AMD EPYC).", "phono3py and FourPhonon, phonon Boltzmann transport with three-phonon scattering and randomly sampled four-phonon processes, after a fit of force constants to given forces (10 atoms, 867 three-phonon q-points): 2.6 min on 16 vCPUs (Intel Xeon).", "Together these used 8.4 vCPU-hours."]}}